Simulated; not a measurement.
{"formula": "Pd4Si", "space_group": "Cmmm", "property": "orbital make-up of the electronic states", "method": {"name": "r²SCAN, with Löwdin's projections of the states", "program": "our DFT code", "known_error": "In our tests on 61 crystals, our DFT code and VASP agreed within 0.05 eV on a centre and 1 point on a share nine times in ten, but another choice of orbitals often changes a share by 10 to 60% of itself, and typically moves a centre by 0.1 eV, or by 0.3 for an early metal's d and 0.7 for a metal's p."}, "notes": ["Our DFT code projects the states on free atoms' orbitals, made orthogonal by Löwdin's method, and our own script averages over energy, so counts and shares are approximate.", "A shell's centre is the mean energy of the middle 80% of its filled states, over all its element's atoms, and its marks are the means around their 10% and 90% points. Its count includes its share of the bonds, so a formally empty shell has one too.", "Energies are from the Fermi level, and states are counted down to −12 eV, or −17 for Si 3p. A shell may have gaps between its marks, so its centre is a mean and needn't be a level. Weight in a distant band can pull a mark far out, and the centre too.", "Densities of states are of both spins, and are converged to about 5%, except beside narrow peaks and in dips. Those at the Fermi level are averaged over about 0.1 eV, so beside a steep edge they take in its tail.", "The rest of the states lies in shells that aren't named, such as most elements' outer s, or in no orbital, as between the atoms. Most metals' empty p shells aren't projected on, so their neighbours' counts and shares take in part of that weight."], "values": {"filled_shells": {"Pd 4d": {"electrons_per_atom": 9.3, "centre_eV": -2.93, "lower_mark_eV": -5.0, "upper_mark_eV": -1.0}, "Si 3p": {"electrons_per_atom": 2.6, "centre_eV": -4.55, "lower_mark_eV": -6.0, "upper_mark_eV": -1.4}}, "states_at_the_fermi_level_per_eV_per_atom": 0.37, "mean_states_per_eV_per_atom_in_ranges_from_the_fermi_level": {"−1.5 to 0 eV": 1.08, "−0.3 to 0 eV": 0.44, "0 to 0.3 eV": 0.36, "0 to 1.5 eV": 0.31}, "shares_at_the_fermi_level_percent": {"Pd 4d": 59, "Si 3p": 15, "the rest": 26}, "states_at_the_fermi_level_per_eV_per_atom_of_its_element": {"Pd 4d": 0.27, "Si 3p": 0.28}}, "structure": {"cell": {"a": 3.986, "b": 9.819, "c": 3.871}, "sites": [["Pd", "4i", 0, 0.3569, 0], ["Pd", "4j", 0, 0.1452, 0.5], ["Si", "2a", 0, 0, 0]], "relaxed_in": "r²SCAN", "starting_structure": "a calculated one from the Alexandria database"}, "ground_state": {"method": "r²SCAN", "program": "our DFT code", "energy_above_hull_meV_per_atom": 20, "magnetic_order": "none"}, "notes_on_the_results": {"notes": ["Within 1.5 eV of the Fermi level the density of states, per eV and atom and averaged over about 0.1 eV, is highest (1.94) at the lower end of that range. Within 1.5 eV of the Fermi level it is lowest (0.22) at +0.95 eV."]}, "run_times": {"this_property": ["Our DFT code, r²SCAN single point with density of states (5 atoms, 900 k-points, 5,508-point k-mesh for the density of states): 13 s on 16 vCPUs (AMD EPYC)."]}}